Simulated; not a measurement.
{"formula": "Ca2IrSi3", "space_group": "Fmmm", "property": "Mössbauer parameters", "of": {"nucleus": "193Ir"}, "method": {"name": "r²SCAN", "program": "dft", "known_error": "These runs use's own PAW data, which differ from the ground state's."}, "notes": ["Spin–orbit coupling is left out, which can move the gradients at and beside Ir. In our tests it moved some heavy elements' by next to nothing, and Bi's in Bi₂Se₃ by over half."], "values": {"sites": {"Ir": {"isomer_shift_mm_per_s": 0.87, "quadrupole_splitting_mm_per_s": 5.78, "Vzz_1e21_V_per_m2": 37.5, "asymmetry": 0.01, "Vzz_axis": "along b"}}}, "structure": {"cell": {"a": 8.12, "b": 8.768, "c": 14.058}, "sites": [["Ca", "8f", 0.25, 0.25, 0.25], ["Ca", "8h", 0, 0.2424, 0], ["Ir", "8i", 0, 0, 0.1662], ["Si", "8i", 0, 0, 0.3299], ["Si", "16n", 0.2467, 0, 0.0848]], "relaxed_in": "r²SCAN", "starting_structure": "a calculated one from the Alexandria database"}, "ground_state": {"method": "r²SCAN", "program": "dft", "energy_above_hull_meV_per_atom": 76, "magnetic_order": "none"}, "notes_on_the_results": {"notes": ["The parameters are for atoms at rest. Velocities are for the γ ray of 73 keV. The splitting has the sign of eQVzz, for the ground level's tabulated quadrupole moment Q of +751 mb (Stone, IAEA, INDC(NDS)-0833, 2021).", "By Löwdin's projections in the DFT code, Ir's d orbitals hold 8.25 electrons, and dxy + dx²−y² − (dxz + dyz)/2 − dz² is −0.16, with z along the axis of Vzz. These counts move charge from anions to cations, so they compare only between sites with like neighbours, and to about 0.03 electron. A positive imbalance makes Vzz more positive, but uneven p orbitals, which aren't counted, often outweigh it.", "The isomer shift is against Ir metal, from the density at the nucleus by a straight line that is fitted to the measured shifts of 7 sites. So few sites make the known error itself unsure, and five of them are complex ions, which we calculated in salts of our own choice."]}, "run_times": {"this_property": ["r²SCAN single point with electric field gradients (12 atoms, 864 k-points): 1.9 min on 4 vCPUs (Intel Xeon).", "r²SCAN single point with electric field gradients on a coarser k-mesh as a check (12 atoms, 360 k-points): 63 s on 4 vCPUs (Intel Xeon).", "r²SCAN single point (12 atoms, 360 k-points): 12 s on 16 vCPUs (AMD EPYC).", "Together these used 15 vCPU-minutes."]}}